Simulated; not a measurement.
{"formula": "Sr2Sc2Si2O", "space_group": "I4/mmm", "property": "core-level shift in X-ray photoemission", "of": {"line": "O 1s", "reference": "IrO₂, in space group 136"}, "method": {"name": "r²SCAN without spin–orbit coupling, with a core electron lifted to the Fermi level on one atom in a supercell of 63 atoms, and the valence electrons relaxed (ΔSCF). Our own script subtracts the reference crystal's result", "program": "VASP 6.6.1", "known_error": "In our tests on 43 lines of metals it missed the measured shifts by 0.3 eV on average, and Pd's and Pt's in intermetallics were about 0.6 too high."}, "notes": ["A positive shift is a higher binding energy than the reference's. The initial-state part is from the level's depth in the ground state, and the screening part is positive where the hole is screened less well than in the reference. Satellites, vibrations and surfaces are left out.", "The level's depth is from the crystal's own cell, and the screening part from two runs of the supercell with the same settings, with the hole and without. There the hole's atom is a species of its own, and the others may have softer PAW files.", "The reference was calculated at its measured structure."], "caution": "The crystal's structure or ground state is in some doubt; see the notes after the results.", "structure": {"cell": {"a": 4.388, "c": 16.301}, "sites": [["Sr", "4e", 0, 0, 0.17], ["Sc", "4c", 0, 0.5, 0], ["Si", "4e", 0, 0, 0.3839], ["O", "2a", 0, 0, 0]], "relaxed_in": "r²SCAN", "starting_structure": "a guess, made by putting other elements into another crystal's structure, and relaxing or resizing it with learned potentials"}, "values": {"binding_energy_from_the_fermi_level_eV": 530.93, "binding_energy_shift_eV": 0.93, "initial_state_part_eV": 0.27, "screening_part_eV": 0.66, "counted_from": "the Fermi level", "reference_counted_from": "the Fermi level"}, "ground_state": {"method": "r²SCAN", "program": "our DFT code", "energy_above_hull_meV_per_atom": 0, "magnetic_order": "none"}, "notes_on_the_results": {"notes": ["The remaining notes are on the crystal's structure and ground state.", "The ground state's bands, in r²SCAN, touch or overlap only slightly, and that functional can close a real gap."]}, "run_times": {"this_property": ["VASP, r²SCAN ground state with its core levels, 2 runs: 32 s (7 atoms, 576 k-points) and 61 s (6 atoms, 1,408 k-points) on 16 vCPUs (AMD EPYC).", "VASP, r²SCAN ΔSCF core-level binding energy from a ground state and a core-hole run, 2 runs: 14 min (63 atoms, 16 k-points) and 15 min (48 atoms, 75 k-points) on 16 vCPUs (Intel Xeon).", "Together these used 8.2 vCPU-hours.", "Its runs, timed or not, include those on its reference."]}}